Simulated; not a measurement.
{"formula": "BaYFeO4", "space_group": "Pnma", "property": "magnetic ground state among collinear orders", "method": {"name": "r²SCAN+U (U = 2.5 eV on Fe)", "program": "dft", "known_error": "On oxides and halides with a U in our tests, it told rightly whether a magnet has a net moment or is an antiferromagnet in 158 of 184, missed measured ordered moments by 0.3 μB on average, and gave an order to 10 of 11 that really have none. Its competing phases and elements may have used one too. Put on one zero, their energies agreed within 0.13 meV per atom in nine of ten, but about one magnetic run in fifty ended in another state."}, "notes": ["The moments are spins alone, and a site's is that within a sphere whose radius is about 0.4 of its atom's shortest bond.", "A label such as Fe1 counts that element's sites, in the structure's order.", "In our tests on oxides, the gap in r²SCAN with a U missed measured ones by 0.5 eV on average, and was about as often too wide as too narrow."], "caution": "Some of these results are doubtful; see the notes after them.", "structure": {"cell": {"a": 13.164, "b": 5.701, "c": 10.267}, "sites": [["Ba", "4c", 0.0856, 0.25, 0.1042], ["Ba", "4c", 0.2881, 0.25, 0.8264], ["Y", "4c", 0.0854, 0.25, 0.4856], ["Y", "4c", 0.3569, 0.25, 0.1903], ["Fe", "4c", 0.0309, 0.25, 0.7842], ["Fe", "4c", 0.3101, 0.25, 0.477], ["O", "4c", 0.2094, 0.25, 0.3177], ["O", "4c", 0.4126, 0.25, 0.6162], ["O", "8d", 0.0065, 0.0097, 0.6403], ["O", "8d", 0.1112, 0.0012, 0.8686], ["O", "8d", 0.2179, 0.0092, 0.5577]], "relaxed_in": "r²SCAN+U (U = 2.5 eV on Fe)", "starting_structure": "a measured one from the Crystallography Open Database"}, "values": {"magnetic_order": "ferrimagnetic", "kind_of_order_is_decided_in_this_method": true, "net_moment_μB_per_formula_unit": 0.0, "site_moments_μB": {"Fe1": 3.73, "Fe2": -3.89, "O1": -0.1, "O2": 0.08, "O3": 0.1, "O4": 0.05, "O5": -0.11}, "list_of_orders": [{"order": "spins opposed in all of the Fe1–Fe2 pairs at 3.85 Å, all at 4.09 Å and half at 4.82 Å", "energy_meV_per_magnetic_atom": -152}, {"order": "the ground state's order (spins opposed in all of the Fe1–Fe2 pairs at 3.85 Å, all at 4.09 Å and all at 4.82 Å)", "energy_meV_per_magnetic_atom": -152}, {"order": "spins opposed in all of the Fe1–Fe2 pairs at 3.85 Å, all at 4.09 Å and none at 4.82 Å", "energy_meV_per_magnetic_atom": -152}, {"order": "spins opposed in half of the Fe1–Fe2 pairs at 3.85 Å, all at 4.09 Å and half at 4.82 Å", "energy_meV_per_magnetic_atom": -121}, {"order": "parallel spins", "energy_meV_per_magnetic_atom": 0}]}, "ground_state": {"method": "r²SCAN+U", "program": "dft", "energy_above_hull_meV_per_atom": 0}, "notes_on_the_results": {"notes": ["By their coarse meshes of k-points, the list's energies can be several meV off.", "Spins are opposed in all of the Fe1–Fe2 pairs at 3.80 Å and in all at 4.05 Å. The pairs that O bridges at over 140° are Fe–O–Fe at 3.80 Å (167°) and 4.05 Å (174°), all opposed.", "No state is clearly lower than this one, of those found from 51 collinear starts. The list's distances and energies, per Fe, are from rougher runs with fewer k-points, on the structure relaxed from parallel spins. With the two compared states relaxed and with the full k-points, this state lies 159 meV per Fe below parallel spins. The list leaves out further states, from −116 up."]}}